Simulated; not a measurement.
{"formula": "YAgZn3", "space_group": "Cmcm", "property": "relaxed structure and formation energy", "method": {"name": "r²SCAN", "program": "dft", "known_error": "On alloys and other crystals with few anions or none in our tests, it missed measured formation enthalpies by 0.05 eV per atom and volumes by 1.5% on average. Its competing phases and elements may have used any of our builds. Put on one zero, their energies agreed within 0.13 meV per atom in nine of ten, but about one magnetic run in fifty ended in another state."}, "notes": ["A learned potential took the relaxation's first steps, and DFT finished it. No distortion of lower symmetry was looked for, except any that an order of spins or orbitals brings, so the crystal may be unstable against one.", "The hull is built from a list of measured and predicted phases of these elements, in the same method. Most of those were relaxed by a learned potential and then loosely by DFT, which in a few left the potential's cell as it was.", "In our tests the cohesive energies of 22 transition metals missed by 0.4 eV per atom on average, and a compound carries its elements' errors in proportion.", "The states at the Fermi level are averaged over about 0.1 eV.", "A label such as Zn1 counts that element's sites, in the structure's order.", "The formation energy is relative to hcp Y (ferromagnetic in r²SCAN, unlike the real metal; the moments lower that metal by about 40 meV per Y atom), fcc Ag and hcp Zn.", "Our list of phases has no other structure of this formula, so none was compared."], "values": {"formation_energy_eV_per_atom": -0.284, "energy_above_hull_meV_per_atom": 62, "cohesive_energy_eV_per_atom": 2.56, "band_gap_eV": 0.0, "states_at_fermi_level_per_eV_per_atom": 0.55, "unenhanced_sommerfeld_coefficient_mJ_per_K2_per_mol_of_atoms": 1.3, "density_g_per_cm3": 7.01, "volume_Å3_per_atom": 18.61, "magnetic_order": "none", "dimensions_of_bonding": 3, "is_polar": false, "nearest_neighbours_Å": {"Ag–Zn": 2.51, "Zn–Zn": 2.52, "Y–Zn": 3.08}, "neighbours": {"Y": "12 Zn (2 at 3.08, 2 at 3.25 and 8 at 3.36 Å) and 5 Ag (2 at 3.17, 1 at 3.38 and 2 at 3.62 Å)", "Ag": "5 Zn (1 at 2.51 and 4 at 2.58 Å), 5 Y (2 at 3.17, 1 at 3.38 and 2 at 3.62 Å) and 2 Ag at 3.49 Å", "Zn1": "1 Ag at 2.51 Å, 4 Zn at 2.52 Å and 4 Y (2 at 3.08 and 2 at 3.25 Å)", "Zn2": "5 Zn (2 at 2.52, 1 at 2.53 and 2 at 2.86 Å), 2 Ag at 2.58 Å and 4 Y at 3.36 Å"}, "lowest_mixture_of_other_formulas": [{"formula": "Y2Ag4Zn3", "space_group": "Fmmm", "share_of_atoms": 0.45, "formation_energy_eV_per_atom": -0.333, "structure_is_from": "Alexandria"}, {"formula": "YZn5", "space_group": "P6/mmm", "share_of_atoms": 0.375, "formation_energy_eV_per_atom": -0.345, "structure_is_from": "the Materials Project"}, {"formula": "Y3Zn11", "space_group": "Immm", "share_of_atoms": 0.175, "formation_energy_eV_per_atom": -0.381, "structure_is_from": "the Materials Project"}], "energy_above_that_mixture_meV_per_atom": 62}, "structure": {"cell": {"a": 6.321, "b": 10.3, "c": 5.718}, "sites": [["Y", "4c", 0, 0.2311, 0.25], ["Ag", "4c", 0, 0.9027, 0.25], ["Zn", "4c", 0, 0.659, 0.25], ["Zn", "8e", 0.2998, 0, 0]], "relaxed_in": "r²SCAN", "before_relaxation": {"source": "a calculated one from the Alexandria database", "space_group": "Cmcm", "cell": {"a": 6.382, "b": 10.419, "c": 5.789}, "sites": [["Y", "4c", 0, 0.2324, 0.25], ["Ag", "4c", 0, 0.9036, 0.25], ["Zn", "4c", 0, 0.6607, 0.25], ["Zn", "8e", 0.3005, 0, 0]]}}, "notes_on_the_results": {"notes": ["No lower state came from starting with parallel or opposed spins."]}, "run_times": {"relaxation_and_ground_state": ["The learned potential PET-MAD, first guess at the structure, which DFT may not use (10 atoms): 17 s on 4 vCPUs (AMD EPYC).", "r²SCAN single point, 9 runs (10 atoms): from 9 s (180 k-points, light settings) to 43 s (180 k-points, spin-polarised, light settings) on 4 vCPUs, summing to 3.3 min.", "r²SCAN single point, 4 runs (20 atoms, spin-polarised, light settings): from 12 s (90 k-points) to 16 s (96 k-points) on 16 vCPUs (AMD EPYC), summing to 55 s.", "r²SCAN relaxation, 2 runs (10 atoms, 5 steps): 10 s (192 k-points) and 12 s (504 k-points) on 16 vCPUs.", "r²SCAN single point with band energies (10 atoms, 240 k-points, bands at 211 k-points): 13 s on 16 vCPUs (AMD EPYC).", "Together these used 38 vCPU-minutes."]}}